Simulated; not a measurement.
{"formula": "V5FeRu4", "space_group": "P4/mmm", "property": "magnetic ground state among collinear orders", "method": {"name": "r²SCAN", "program": "dft", "known_error": "On metals of V to Ni other than oxides and halides in our tests, it told rightly whether a magnet has a net moment or is an antiferromagnet in 82 of 96, made strong magnets' net moments 14% too large on average, and gave moments to 13 of 22 that have no magnetic order. Its competing phases and elements may have used any of our builds. Put on one zero, their energies agreed within 0.13 meV per atom in nine of ten, but about one magnetic run in fifty ended in another state."}, "notes": ["The moments are spins alone, and a site's is that within a sphere whose radius is about 0.4 of its atom's shortest bond.", "A label such as V1 counts that element's sites, in the structure's order.", "The polarisation is averaged over about 0.1 eV.", "Moments that are too large can reverse the polarisation's sign, as they do in iron.", "r²SCAN puts the magnetic metals Cr, Fe and Co too low in energy beside many of their compounds, so one that has been made can seem unstable, most of all where that element is among its competing phases.", "In our tests r²SCAN made most magnetic metals' net moments too large, a few by over half. A weak moment can be several times too large, and even a large one may not be real."], "caution": "Some of these results are doubtful; see the notes after them.", "structure": {"cell": {"a": 2.98, "c": 14.867}, "sites": [["V", "1a", 0, 0, 0], ["V", "2g", 0, 0, 0.2028], ["V", "2g", 0, 0, 0.4056], ["Fe", "1d", 0.5, 0.5, 0.5], ["Ru", "2h", 0.5, 0.5, 0.1011], ["Ru", "2h", 0.5, 0.5, 0.305]], "relaxed_in": "r²SCAN", "starting_structure": "a calculated one from the Alexandria database"}, "values": {"magnetic_order": "ferrimagnetic", "kind_of_order_is_decided_in_this_method": true, "net_moment_μB_per_formula_unit": 1.09, "magnetisation_T": 0.096, "site_moments_μB": {"V1": 0.92, "V2": 0.88, "V3": 0.51, "Fe": -2.35, "Ru1": -0.21, "Ru2": -0.18}, "spin_polarisation_at_fermi_level_percent": 36, "list_of_orders": [{"order": "the ground state's order (spins opposed in none of the V1–V1 pairs at 2.98 Å, none of the V1–V2 pairs at 3.01 Å and all of the Fe–V2 pairs at 4.88 Å)", "energy_meV_per_magnetic_atom": -7.7}, {"order": "parallel spins", "energy_meV_per_magnetic_atom": 0}, {"order": "parallel spins on V1, V2 and Fe with the smaller V2 opposed", "energy_meV_per_magnetic_atom": 8.6}, {"order": "spins opposed in all of the V1–V1 pairs at 2.98 Å, none of the V1–V2 pairs at 3.01 Å and half of the Fe–V2 pairs at 4.88 Å (0.2 μB on V)", "energy_meV_per_magnetic_atom": 23}]}, "ground_state": {"method": "r²SCAN", "program": "dft", "energy_above_hull_meV_per_atom": 55}, "notes_on_the_results": {"notes": ["By their coarse meshes of k-points, the list's energies can be several meV off.", "Spins are opposed in all of the Fe–V3 pairs at 2.53 Å and in none of the V3–V3 pairs at 2.81 Å.", "This is the lowest state found from 43 collinear starts. The list's distances and energies, per V or Fe atom, are from rougher runs with fewer k-points, on the structure relaxed from parallel spins. With the two compared states relaxed and with the full k-points, this state lies 9.6 meV per V or Fe atom below parallel spins. The list leaves out further states, from +8.6 up."]}}